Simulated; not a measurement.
{"series": "on α-cristobalite SiO₂(101) with 4.9 single silanols per nm²: first InL₃ binds at O–H and loses L as HL; and in this step NH₃ replaces the grafted group's L with NH₂, releasing HL", "what_changes": "the ligand L", "about": "These values are gathered from the members' own records, and the series may have further members that aren't given here. A pair of members is compared in the methods that have both. The methods disagree on it if two put it in opposite orders, each by more than any stated margin, and it's otherwise too close to tell if one is within that margin. Signs are counted likewise. A percentage is null where the mean size is within the margin. Agreement between methods doesn't show that they're right.", "quantities": [{"quantity": "the barrier from the lowest earlier minimum on the surface to the saddle, in eV", "methods_and_checks": [{"for": ["Cl"], "about": "Plane-wave PAW DFT on slabs in VASP 6.6.1, with no zero-point terms. A learned potential proposed the structures, r²SCAN+rVV10 converged them, and any other method is a single point on those. This sort of step missed our check against measurements. Against 4 measured apparent activation energies, of silanes with silica's OH and of water with Al–CH₃, with zero-point terms added, r²SCAN+rVV10 was off by 0.27 eV on average (31% of their mean size), and too low in 2. On the same structures the error was 0.26 eV (30%) in HSE06-D3(BJ), 0.28 eV (33%) in rev-vdW-DF2, 0.48 eV (56%) in RPBE. Of 5 differences over 0.3 eV between those cases, r²SCAN+rVV10 had the right sign in 3, and was off by 0.45 eV (55%) on average. One reference was measured in supercritical CO₂, and one is our slope through two measured rates. No barrier of a metal precursor, or on a nitride, was checked. As a rough test of energies, one molecule's ligand exchanges in r²SCAN+rVV10 released this share of a whole cycle's measured heat, which includes the film's condensation: 72% for Al₂O₃. These checks, and any counts of repeated searches, are from calculations in our DFT code, another code. On our DFT code's structures for 81 cases, VASP's barriers and energies differed from that code's by a mean 0.016 eV in r²SCAN+rVV10 (1.4% of their mean size), by 0.009 eV or less in HSE06-D3(BJ) and RPBE (under 1%), and by 0.031 eV in rev-vdW-DF2 (3%). In the 38 quickest of 64 cases that were repeated whole, r²SCAN+rVV10's values differed by a median 0.013 eV (1%). But three of those searches ended with another path or site, and had values up to fourfold, or 1.5 eV, apart. RPBE has no dispersion term, so can put a state that dispersion binds, as it does a large adsorbed molecule, far too high. The methods' agreement is therefore also counted without it."}, {"for": ["Et", "NMe₂"], "about": "Plane-wave PAW DFT on slabs in VASP 6.6.1, with no zero-point terms. A learned potential proposed the structures, r²SCAN+rVV10 converged them, and any other method is a single point on those. This sort of step missed our check against measurements. Against 4 measured apparent activation energies, of silanes with silica's OH and of water with Al–CH₃, with zero-point terms added, r²SCAN+rVV10 was off by 0.27 eV on average (31% of their mean size), and too low in 2. On the same structures the error was 0.26 eV (30%) in HSE06-D3(BJ), 0.28 eV (33%) in rev-vdW-DF2, 0.48 eV (56%) in RPBE. Of 5 differences over 0.3 eV between those cases, r²SCAN+rVV10 had the right sign in 3, and was off by 0.45 eV (55%) on average. One reference was measured in supercritical CO₂, and one is our slope through two measured rates. No barrier of a metal precursor, or on a nitride, was checked. As a rough test of energies, one molecule's ligand exchanges in r²SCAN+rVV10 released this share of a whole cycle's measured heat, which includes the film's condensation: 72% for Al₂O₃. These checks, and any counts of repeated searches, are from calculations in our DFT code, another code. On our DFT code's structures for 81 cases, VASP's barriers and energies differed from that code's by a mean 0.016 eV in r²SCAN+rVV10 (1.4% of their mean size), by 0.009 eV or less in HSE06-D3(BJ) and RPBE (under 1%), and by 0.031 eV in rev-vdW-DF2 (3%). In the 38 quickest of 64 cases that were repeated whole, r²SCAN+rVV10's values differed by a median 0.013 eV (1%). But three of those searches ended with another path or site, and had values up to fourfold, or 1.5 eV, apart. RPBE has no dispersion term, so can put a state that dispersion binds, as it does a large adsorbed molecule, far too high. The methods' agreement is therefore also counted without it. A value “on a cluster” is a hybrid's on the slab, corrected to the named method on a cluster that is cut from it, and so isn't independent of that hybrid's."}], "members": [{"member": "Cl", "r²SCAN+rVV10": 1.52, "HSE06-D3(BJ)": 1.49, "rev-vdW-DF2": 1.36, "RPBE": 1.47}, {"member": "Et", "note": "Its own record lists a doubt.", "r²SCAN+rVV10": 1.08, "CCSD(T) on a cluster": 1.36, "HSE06-D3(BJ)": 1.24, "rev-vdW-DF2": 1.14, "RPBE": 1.4, "ωB97M-V on a cluster": 1.29}, {"member": "NMe₂", "note": "Only a later part of the step has a saddle."}], "agreement": {"margin": 0.03, "all methods but RPBE and CCSD(T) on a cluster and ωB97M-V on a cluster": {"on_each_member's_sign": {"agree": 2, "disagree": 0}, "on_each_pair's_order": {"agree": 1, "disagree": 0}}, "all methods": {"on_each_member's_sign": {"agree": 2, "disagree": 0}, "on_each_pair's_order": {"agree": 1, "disagree": 0}}, "HSE06-D3(BJ) against r²SCAN+rVV10": {"on_each_member's_sign": {"agree": 2, "disagree": 0}, "on_each_pair's_order": {"agree": 1, "disagree": 0}, "mean_difference": 0.065, "mean_absolute_difference_as_percent_of_the_mean_size": 7.3, "mean_absolute_difference_in_changes_between_members_as_percent_of_their_mean_size": 43.2}, "rev-vdW-DF2 against r²SCAN+rVV10": {"on_each_member's_sign": {"agree": 2, "disagree": 0}, "on_each_pair's_order": {"agree": 1, "disagree": 0}, "mean_difference": -0.05, "mean_absolute_difference_as_percent_of_the_mean_size": 8.5, "mean_absolute_difference_in_changes_between_members_as_percent_of_their_mean_size": 50.0}, "RPBE against r²SCAN+rVV10": {"on_each_member's_sign": {"agree": 2, "disagree": 0}, "on_each_pair's_order": {"agree": 1, "disagree": 0}, "mean_difference": 0.135, "mean_absolute_difference_as_percent_of_the_mean_size": 14.2, "mean_absolute_difference_in_changes_between_members_as_percent_of_their_mean_size": 84.1}}}, {"quantity": "the largest rise on the whole way from the reactants to the products, any desorption included, in eV", "methods_and_checks": [{"for": ["Cl"], "about": "Plane-wave PAW DFT on slabs in VASP 6.6.1, with no zero-point terms. A learned potential proposed the structures, r²SCAN+rVV10 converged them, and any other method is a single point on those. This sort of step missed our check against measurements. Against 4 measured apparent activation energies, of silanes with silica's OH and of water with Al–CH₃, with zero-point terms added, r²SCAN+rVV10 was off by 0.27 eV on average (31% of their mean size), and too low in 2. On the same structures the error was 0.26 eV (30%) in HSE06-D3(BJ), 0.28 eV (33%) in rev-vdW-DF2, 0.48 eV (56%) in RPBE. Of 5 differences over 0.3 eV between those cases, r²SCAN+rVV10 had the right sign in 3, and was off by 0.45 eV (55%) on average. One reference was measured in supercritical CO₂, and one is our slope through two measured rates. No barrier of a metal precursor, or on a nitride, was checked. As a rough test of energies, one molecule's ligand exchanges in r²SCAN+rVV10 released this share of a whole cycle's measured heat, which includes the film's condensation: 72% for Al₂O₃. These checks, and any counts of repeated searches, are from calculations in our DFT code, another code. On our DFT code's structures for 81 cases, VASP's barriers and energies differed from that code's by a mean 0.016 eV in r²SCAN+rVV10 (1.4% of their mean size), by 0.009 eV or less in HSE06-D3(BJ) and RPBE (under 1%), and by 0.031 eV in rev-vdW-DF2 (3%). In the 38 quickest of 64 cases that were repeated whole, r²SCAN+rVV10's values differed by a median 0.013 eV (1%). But three of those searches ended with another path or site, and had values up to fourfold, or 1.5 eV, apart. RPBE has no dispersion term, so can put a state that dispersion binds, as it does a large adsorbed molecule, far too high. The methods' agreement is therefore also counted without it."}, {"for": ["Et", "NMe₂"], "about": "Plane-wave PAW DFT on slabs in VASP 6.6.1, with no zero-point terms. A learned potential proposed the structures, r²SCAN+rVV10 converged them, and any other method is a single point on those. This sort of step missed our check against measurements. Against 4 measured apparent activation energies, of silanes with silica's OH and of water with Al–CH₃, with zero-point terms added, r²SCAN+rVV10 was off by 0.27 eV on average (31% of their mean size), and too low in 2. On the same structures the error was 0.26 eV (30%) in HSE06-D3(BJ), 0.28 eV (33%) in rev-vdW-DF2, 0.48 eV (56%) in RPBE. Of 5 differences over 0.3 eV between those cases, r²SCAN+rVV10 had the right sign in 3, and was off by 0.45 eV (55%) on average. One reference was measured in supercritical CO₂, and one is our slope through two measured rates. No barrier of a metal precursor, or on a nitride, was checked. As a rough test of energies, one molecule's ligand exchanges in r²SCAN+rVV10 released this share of a whole cycle's measured heat, which includes the film's condensation: 72% for Al₂O₃. These checks, and any counts of repeated searches, are from calculations in our DFT code, another code. On our DFT code's structures for 81 cases, VASP's barriers and energies differed from that code's by a mean 0.016 eV in r²SCAN+rVV10 (1.4% of their mean size), by 0.009 eV or less in HSE06-D3(BJ) and RPBE (under 1%), and by 0.031 eV in rev-vdW-DF2 (3%). In the 38 quickest of 64 cases that were repeated whole, r²SCAN+rVV10's values differed by a median 0.013 eV (1%). But three of those searches ended with another path or site, and had values up to fourfold, or 1.5 eV, apart. RPBE has no dispersion term, so can put a state that dispersion binds, as it does a large adsorbed molecule, far too high. The methods' agreement is therefore also counted without it. A value “on a cluster” is a hybrid's on the slab, corrected to the named method on a cluster that is cut from it, and so isn't independent of that hybrid's."}], "members": [{"member": "Cl", "r²SCAN+rVV10": 2.03, "HSE06-D3(BJ)": 1.99, "rev-vdW-DF2": 1.82, "RPBE": 1.62}, {"member": "Et", "note": "Its own record lists a doubt.", "r²SCAN+rVV10": 1.08, "CCSD(T) on a cluster": 1.36, "HSE06-D3(BJ)": 1.24, "rev-vdW-DF2": 1.14, "RPBE": 1.4, "ωB97M-V on a cluster": 1.29}, {"member": "NMe₂", "note": "Only a later part of the step has a saddle."}], "agreement": {"margin": 0.03, "all methods but RPBE and CCSD(T) on a cluster and ωB97M-V on a cluster": {"on_each_member's_sign": {"agree": 2, "disagree": 0}, "on_each_pair's_order": {"agree": 1, "disagree": 0}}, "all methods": {"on_each_member's_sign": {"agree": 2, "disagree": 0}, "on_each_pair's_order": {"agree": 1, "disagree": 0}}, "HSE06-D3(BJ) against r²SCAN+rVV10": {"on_each_member's_sign": {"agree": 2, "disagree": 0}, "on_each_pair's_order": {"agree": 1, "disagree": 0}, "mean_difference": 0.06, "mean_absolute_difference_as_percent_of_the_mean_size": 6.4, "mean_absolute_difference_in_changes_between_members_as_percent_of_their_mean_size": 21.1}, "rev-vdW-DF2 against r²SCAN+rVV10": {"on_each_member's_sign": {"agree": 2, "disagree": 0}, "on_each_pair's_order": {"agree": 1, "disagree": 0}, "mean_difference": -0.075, "mean_absolute_difference_as_percent_of_the_mean_size": 8.7, "mean_absolute_difference_in_changes_between_members_as_percent_of_their_mean_size": 28.4}, "RPBE against r²SCAN+rVV10": {"on_each_member's_sign": {"agree": 2, "disagree": 0}, "on_each_pair's_order": {"agree": 1, "disagree": 0}, "mean_difference": -0.045, "mean_absolute_difference_as_percent_of_the_mean_size": 23.5, "mean_absolute_difference_in_changes_between_members_as_percent_of_their_mean_size": 76.8}}}, {"quantity": "the saddle's energy from the gas, in eV", "methods_and_checks": [{"for": ["Cl"], "about": "Plane-wave PAW DFT on slabs in VASP 6.6.1, with no zero-point terms. A learned potential proposed the structures, r²SCAN+rVV10 converged them, and any other method is a single point on those. This sort of step missed our check against measurements. Against 4 measured apparent activation energies, of silanes with silica's OH and of water with Al–CH₃, with zero-point terms added, r²SCAN+rVV10 was off by 0.27 eV on average (31% of their mean size), and too low in 2. On the same structures the error was 0.26 eV (30%) in HSE06-D3(BJ), 0.28 eV (33%) in rev-vdW-DF2, 0.48 eV (56%) in RPBE. Of 5 differences over 0.3 eV between those cases, r²SCAN+rVV10 had the right sign in 3, and was off by 0.45 eV (55%) on average. One reference was measured in supercritical CO₂, and one is our slope through two measured rates. No barrier of a metal precursor, or on a nitride, was checked. As a rough test of energies, one molecule's ligand exchanges in r²SCAN+rVV10 released this share of a whole cycle's measured heat, which includes the film's condensation: 72% for Al₂O₃. These checks, and any counts of repeated searches, are from calculations in our DFT code, another code. On our DFT code's structures for 81 cases, VASP's barriers and energies differed from that code's by a mean 0.016 eV in r²SCAN+rVV10 (1.4% of their mean size), by 0.009 eV or less in HSE06-D3(BJ) and RPBE (under 1%), and by 0.031 eV in rev-vdW-DF2 (3%). In the 38 quickest of 64 cases that were repeated whole, r²SCAN+rVV10's values differed by a median 0.013 eV (1%). But three of those searches ended with another path or site, and had values up to fourfold, or 1.5 eV, apart. RPBE has no dispersion term, so can put a state that dispersion binds, as it does a large adsorbed molecule, far too high. The methods' agreement is therefore also counted without it."}, {"for": ["Et", "NMe₂"], "about": "Plane-wave PAW DFT on slabs in VASP 6.6.1, with no zero-point terms. A learned potential proposed the structures, r²SCAN+rVV10 converged them, and any other method is a single point on those. This sort of step missed our check against measurements. Against 4 measured apparent activation energies, of silanes with silica's OH and of water with Al–CH₃, with zero-point terms added, r²SCAN+rVV10 was off by 0.27 eV on average (31% of their mean size), and too low in 2. On the same structures the error was 0.26 eV (30%) in HSE06-D3(BJ), 0.28 eV (33%) in rev-vdW-DF2, 0.48 eV (56%) in RPBE. Of 5 differences over 0.3 eV between those cases, r²SCAN+rVV10 had the right sign in 3, and was off by 0.45 eV (55%) on average. One reference was measured in supercritical CO₂, and one is our slope through two measured rates. No barrier of a metal precursor, or on a nitride, was checked. As a rough test of energies, one molecule's ligand exchanges in r²SCAN+rVV10 released this share of a whole cycle's measured heat, which includes the film's condensation: 72% for Al₂O₃. These checks, and any counts of repeated searches, are from calculations in our DFT code, another code. On our DFT code's structures for 81 cases, VASP's barriers and energies differed from that code's by a mean 0.016 eV in r²SCAN+rVV10 (1.4% of their mean size), by 0.009 eV or less in HSE06-D3(BJ) and RPBE (under 1%), and by 0.031 eV in rev-vdW-DF2 (3%). In the 38 quickest of 64 cases that were repeated whole, r²SCAN+rVV10's values differed by a median 0.013 eV (1%). But three of those searches ended with another path or site, and had values up to fourfold, or 1.5 eV, apart. RPBE has no dispersion term, so can put a state that dispersion binds, as it does a large adsorbed molecule, far too high. The methods' agreement is therefore also counted without it. A value “on a cluster” is a hybrid's on the slab, corrected to the named method on a cluster that is cut from it, and so isn't independent of that hybrid's."}], "members": [{"member": "Cl", "r²SCAN+rVV10": 0.4, "HSE06-D3(BJ)": 0.43, "rev-vdW-DF2": 0.34, "RPBE": 0.76}, {"member": "Et", "note": "Its own record lists a doubt.", "r²SCAN+rVV10": 0.28, "CCSD(T) on a cluster": 0.54, "HSE06-D3(BJ)": 0.41, "rev-vdW-DF2": 0.4, "RPBE": 0.78, "ωB97M-V on a cluster": 0.49}, {"member": "NMe₂", "note": "Only a later part of the step has a saddle."}], "agreement": {"margin": 0.03, "all methods but RPBE and CCSD(T) on a cluster and ωB97M-V on a cluster": {"on_each_member's_sign": {"agree": 2, "disagree": 0}, "on_each_pair's_order": {"agree": 0, "disagree": 1}}, "all methods": {"on_each_member's_sign": {"agree": 2, "disagree": 0}, "on_each_pair's_order": {"agree": 0, "disagree": 1}}, "HSE06-D3(BJ) against r²SCAN+rVV10": {"on_each_member's_sign": {"agree": 2, "disagree": 0}, "on_each_pair's_order": {"agree": 0, "disagree": 0, "too_close_to_tell": 1}, "mean_difference": 0.08, "mean_absolute_difference_as_percent_of_the_mean_size": 23.5, "mean_absolute_difference_in_changes_between_members_as_percent_of_their_mean_size": 83.3}, "rev-vdW-DF2 against r²SCAN+rVV10": {"on_each_member's_sign": {"agree": 2, "disagree": 0}, "on_each_pair's_order": {"agree": 0, "disagree": 1}, "mean_difference": 0.03, "mean_absolute_difference_as_percent_of_the_mean_size": 26.5, "mean_absolute_difference_in_changes_between_members_as_percent_of_their_mean_size": 150.0}, "RPBE against r²SCAN+rVV10": {"on_each_member's_sign": {"agree": 2, "disagree": 0}, "on_each_pair's_order": {"agree": 0, "disagree": 0, "too_close_to_tell": 1}, "mean_difference": 0.43, "mean_absolute_difference_as_percent_of_the_mean_size": 126.5, "mean_absolute_difference_in_changes_between_members_as_percent_of_their_mean_size": 116.7}}}, {"quantity": "the adsorption energy, in eV", "methods_and_checks": [{"for": ["Cl"], "about": "Plane-wave PAW DFT on slabs in VASP 6.6.1, with no zero-point terms. A learned potential proposed the structures, r²SCAN+rVV10 converged them, and any other method is a single point on those. This sort of step missed our check against measurements. Against 4 measured apparent activation energies, of silanes with silica's OH and of water with Al–CH₃, with zero-point terms added, r²SCAN+rVV10 was off by 0.27 eV on average (31% of their mean size), and too low in 2. On the same structures the error was 0.26 eV (30%) in HSE06-D3(BJ), 0.28 eV (33%) in rev-vdW-DF2, 0.48 eV (56%) in RPBE. Of 5 differences over 0.3 eV between those cases, r²SCAN+rVV10 had the right sign in 3, and was off by 0.45 eV (55%) on average. One reference was measured in supercritical CO₂, and one is our slope through two measured rates. No barrier of a metal precursor, or on a nitride, was checked. As a rough test of energies, one molecule's ligand exchanges in r²SCAN+rVV10 released this share of a whole cycle's measured heat, which includes the film's condensation: 72% for Al₂O₃. These checks, and any counts of repeated searches, are from calculations in our DFT code, another code. On our DFT code's structures for 81 cases, VASP's barriers and energies differed from that code's by a mean 0.016 eV in r²SCAN+rVV10 (1.4% of their mean size), by 0.009 eV or less in HSE06-D3(BJ) and RPBE (under 1%), and by 0.031 eV in rev-vdW-DF2 (3%). In the 38 quickest of 64 cases that were repeated whole, r²SCAN+rVV10's values differed by a median 0.013 eV (1%). But three of those searches ended with another path or site, and had values up to fourfold, or 1.5 eV, apart. RPBE has no dispersion term, so can put a state that dispersion binds, as it does a large adsorbed molecule, far too high. The methods' agreement is therefore also counted without it."}, {"for": ["Et", "NMe₂"], "about": "Plane-wave PAW DFT on slabs in VASP 6.6.1, with no zero-point terms. A learned potential proposed the structures, r²SCAN+rVV10 converged them, and any other method is a single point on those. This sort of step missed our check against measurements. Against 4 measured apparent activation energies, of silanes with silica's OH and of water with Al–CH₃, with zero-point terms added, r²SCAN+rVV10 was off by 0.27 eV on average (31% of their mean size), and too low in 2. On the same structures the error was 0.26 eV (30%) in HSE06-D3(BJ), 0.28 eV (33%) in rev-vdW-DF2, 0.48 eV (56%) in RPBE. Of 5 differences over 0.3 eV between those cases, r²SCAN+rVV10 had the right sign in 3, and was off by 0.45 eV (55%) on average. One reference was measured in supercritical CO₂, and one is our slope through two measured rates. No barrier of a metal precursor, or on a nitride, was checked. As a rough test of energies, one molecule's ligand exchanges in r²SCAN+rVV10 released this share of a whole cycle's measured heat, which includes the film's condensation: 72% for Al₂O₃. These checks, and any counts of repeated searches, are from calculations in our DFT code, another code. On our DFT code's structures for 81 cases, VASP's barriers and energies differed from that code's by a mean 0.016 eV in r²SCAN+rVV10 (1.4% of their mean size), by 0.009 eV or less in HSE06-D3(BJ) and RPBE (under 1%), and by 0.031 eV in rev-vdW-DF2 (3%). In the 38 quickest of 64 cases that were repeated whole, r²SCAN+rVV10's values differed by a median 0.013 eV (1%). But three of those searches ended with another path or site, and had values up to fourfold, or 1.5 eV, apart. RPBE has no dispersion term, so can put a state that dispersion binds, as it does a large adsorbed molecule, far too high. The methods' agreement is therefore also counted without it. A value “on a cluster” is a hybrid's on the slab, corrected to the named method on a cluster that is cut from it, and so isn't independent of that hybrid's."}], "members": [{"member": "Cl", "r²SCAN+rVV10": -1.12, "HSE06-D3(BJ)": -1.06, "rev-vdW-DF2": -1.01, "RPBE": -0.71}, {"member": "Et", "note": "Its own record lists a doubt. In its adsorbed state a bond of the surface's own has already changed.", "r²SCAN+rVV10": -0.8, "CCSD(T) on a cluster": -0.82, "HSE06-D3(BJ)": -0.83, "rev-vdW-DF2": -0.73, "RPBE": -0.62, "ωB97M-V on a cluster": -0.8}, {"member": "NMe₂", "note": "Its own record lists a doubt. It counts from a metastable form of the surface, which other members may not. Its path starts with one bond already parted, for which no saddle was located. Its largest rise ends at a product far above its lowest.", "r²SCAN+rVV10": -0.89, "CCSD(T) on a cluster": -0.84, "HSE06-D3(BJ)": -0.82, "rev-vdW-DF2": -0.76, "RPBE": -0.36, "ωB97M-V on a cluster": -0.87}], "agreement": {"margin": 0.03, "all methods but RPBE and CCSD(T) on a cluster and ωB97M-V on a cluster": {"on_each_member's_sign": {"agree": 3, "disagree": 0}, "on_each_pair's_order": {"agree": 2, "disagree": 0, "too_close_to_tell": 1}}, "all methods": {"on_each_member's_sign": {"agree": 3, "disagree": 0}, "on_each_pair's_order": {"agree": 2, "disagree": 1}}, "HSE06-D3(BJ) against r²SCAN+rVV10": {"on_each_member's_sign": {"agree": 3, "disagree": 0}, "on_each_pair's_order": {"agree": 2, "disagree": 0, "too_close_to_tell": 1}, "mean_difference": 0.0333, "mean_absolute_difference_as_percent_of_the_mean_size": 5.7, "mean_absolute_difference_in_changes_between_members_as_percent_of_their_mean_size": 31.2}, "rev-vdW-DF2 against r²SCAN+rVV10": {"on_each_member's_sign": {"agree": 3, "disagree": 0}, "on_each_pair's_order": {"agree": 2, "disagree": 0, "too_close_to_tell": 1}, "mean_difference": 0.103, "mean_absolute_difference_as_percent_of_the_mean_size": 11.0, "mean_absolute_difference_in_changes_between_members_as_percent_of_their_mean_size": 18.7}, "RPBE against r²SCAN+rVV10": {"on_each_member's_sign": {"agree": 3, "disagree": 0}, "on_each_pair's_order": {"agree": 2, "disagree": 1}, "mean_difference": 0.373, "mean_absolute_difference_as_percent_of_the_mean_size": 39.9, "mean_absolute_difference_in_changes_between_members_as_percent_of_their_mean_size": 109.4}, "CCSD(T) on a cluster against r²SCAN+rVV10": {"on_each_member's_sign": {"agree": 2, "disagree": 0}, "on_each_pair's_order": {"agree": 0, "disagree": 0, "too_close_to_tell": 1}, "mean_difference": 0.015, "mean_absolute_difference_as_percent_of_the_mean_size": 4.1, "mean_absolute_difference_in_changes_between_members_as_percent_of_their_mean_size": 77.8}, "ωB97M-V on a cluster against r²SCAN+rVV10": {"on_each_member's_sign": {"agree": 2, "disagree": 0}, "on_each_pair's_order": {"agree": 1, "disagree": 0}, "mean_difference": 0.01, "mean_absolute_difference_as_percent_of_the_mean_size": 1.2, "mean_absolute_difference_in_changes_between_members_as_percent_of_their_mean_size": 22.2}}}, {"quantity": "the reaction energy, in eV", "methods_and_checks": [{"for": ["Cl"], "about": "Plane-wave PAW DFT on slabs in VASP 6.6.1, with no zero-point terms. A learned potential proposed the structures, r²SCAN+rVV10 converged them, and any other method is a single point on those. This sort of step missed our check against measurements. Against 4 measured apparent activation energies, of silanes with silica's OH and of water with Al–CH₃, with zero-point terms added, r²SCAN+rVV10 was off by 0.27 eV on average (31% of their mean size), and too low in 2. On the same structures the error was 0.26 eV (30%) in HSE06-D3(BJ), 0.28 eV (33%) in rev-vdW-DF2, 0.48 eV (56%) in RPBE. Of 5 differences over 0.3 eV between those cases, r²SCAN+rVV10 had the right sign in 3, and was off by 0.45 eV (55%) on average. One reference was measured in supercritical CO₂, and one is our slope through two measured rates. No barrier of a metal precursor, or on a nitride, was checked. As a rough test of energies, one molecule's ligand exchanges in r²SCAN+rVV10 released this share of a whole cycle's measured heat, which includes the film's condensation: 72% for Al₂O₃. These checks, and any counts of repeated searches, are from calculations in our DFT code, another code. On our DFT code's structures for 81 cases, VASP's barriers and energies differed from that code's by a mean 0.016 eV in r²SCAN+rVV10 (1.4% of their mean size), by 0.009 eV or less in HSE06-D3(BJ) and RPBE (under 1%), and by 0.031 eV in rev-vdW-DF2 (3%). In the 38 quickest of 64 cases that were repeated whole, r²SCAN+rVV10's values differed by a median 0.013 eV (1%). But three of those searches ended with another path or site, and had values up to fourfold, or 1.5 eV, apart. RPBE has no dispersion term, so can put a state that dispersion binds, as it does a large adsorbed molecule, far too high. The methods' agreement is therefore also counted without it."}, {"for": ["Et", "NMe₂"], "about": "Plane-wave PAW DFT on slabs in VASP 6.6.1, with no zero-point terms. A learned potential proposed the structures, r²SCAN+rVV10 converged them, and any other method is a single point on those. This sort of step missed our check against measurements. Against 4 measured apparent activation energies, of silanes with silica's OH and of water with Al–CH₃, with zero-point terms added, r²SCAN+rVV10 was off by 0.27 eV on average (31% of their mean size), and too low in 2. On the same structures the error was 0.26 eV (30%) in HSE06-D3(BJ), 0.28 eV (33%) in rev-vdW-DF2, 0.48 eV (56%) in RPBE. Of 5 differences over 0.3 eV between those cases, r²SCAN+rVV10 had the right sign in 3, and was off by 0.45 eV (55%) on average. One reference was measured in supercritical CO₂, and one is our slope through two measured rates. No barrier of a metal precursor, or on a nitride, was checked. As a rough test of energies, one molecule's ligand exchanges in r²SCAN+rVV10 released this share of a whole cycle's measured heat, which includes the film's condensation: 72% for Al₂O₃. These checks, and any counts of repeated searches, are from calculations in our DFT code, another code. On our DFT code's structures for 81 cases, VASP's barriers and energies differed from that code's by a mean 0.016 eV in r²SCAN+rVV10 (1.4% of their mean size), by 0.009 eV or less in HSE06-D3(BJ) and RPBE (under 1%), and by 0.031 eV in rev-vdW-DF2 (3%). In the 38 quickest of 64 cases that were repeated whole, r²SCAN+rVV10's values differed by a median 0.013 eV (1%). But three of those searches ended with another path or site, and had values up to fourfold, or 1.5 eV, apart. RPBE has no dispersion term, so can put a state that dispersion binds, as it does a large adsorbed molecule, far too high. The methods' agreement is therefore also counted without it. A value “on a cluster” is a hybrid's on the slab, corrected to the named method on a cluster that is cut from it, and so isn't independent of that hybrid's."}], "members": [{"member": "Cl", "r²SCAN+rVV10": 0.9, "HSE06-D3(BJ)": 0.93, "rev-vdW-DF2": 0.81, "RPBE": 0.91}, {"member": "Et", "note": "Its own record lists a doubt.", "r²SCAN+rVV10": -0.73, "HSE06-D3(BJ)": -0.66, "rev-vdW-DF2": -0.66, "RPBE": -0.81}, {"member": "NMe₂", "note": "Its own record lists a doubt. It counts from a metastable form of the surface, which other members may not. Its largest rise ends at a product far above its lowest.", "r²SCAN+rVV10": -0.01, "HSE06-D3(BJ)": -0.04, "rev-vdW-DF2": 0.01, "RPBE": -0.29}], "agreement": {"margin": 0.03, "all methods but RPBE": {"on_each_member's_sign": {"agree": 2, "disagree": 0, "too_close_to_tell": 1}, "on_each_pair's_order": {"agree": 3, "disagree": 0}}, "all methods": {"on_each_member's_sign": {"agree": 2, "disagree": 0, "too_close_to_tell": 1}, "on_each_pair's_order": {"agree": 3, "disagree": 0}}, "HSE06-D3(BJ) against r²SCAN+rVV10": {"on_each_member's_sign": {"agree": 2, "disagree": 0, "too_close_to_tell": 1}, "on_each_pair's_order": {"agree": 3, "disagree": 0}, "mean_difference": 0.0233, "mean_absolute_difference_as_percent_of_the_mean_size": 7.9, "mean_absolute_difference_in_changes_between_members_as_percent_of_their_mean_size": 6.1}, "rev-vdW-DF2 against r²SCAN+rVV10": {"on_each_member's_sign": {"agree": 2, "disagree": 0, "too_close_to_tell": 1}, "on_each_pair's_order": {"agree": 3, "disagree": 0}, "mean_difference": 0.0, "mean_absolute_difference_as_percent_of_the_mean_size": 11.0, "mean_absolute_difference_in_changes_between_members_as_percent_of_their_mean_size": 9.8}, "RPBE against r²SCAN+rVV10": {"on_each_member's_sign": {"agree": 2, "disagree": 0, "too_close_to_tell": 1}, "on_each_pair's_order": {"agree": 3, "disagree": 0}, "mean_difference": -0.117, "mean_absolute_difference_as_percent_of_the_mean_size": 22.6, "mean_absolute_difference_in_changes_between_members_as_percent_of_their_mean_size": 17.8}}}]}